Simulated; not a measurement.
{"formula": "Pt2ZrIn", "space_group": "Fm-3m", "property": "surface energy and work function", "of": {"face": "(1 1 1)", "terminations": ["In, with Pt at 0.96 Å beneath it as cut", "Pt, with Zr at 0.96 Å beneath it as cut"]}, "method": {"name": "r²SCAN on a slab", "program": "dft", "known_error": "In our r²SCAN tests, work functions were 0.2 eV too low on average and up to 0.7 (37 faces of 16 crystals), and five elements' mean surface energies within 21% of measurement; compounds' are untested."}, "notes": ["The surface stress is rough: in our test on one face of a metal, it went from 0.8 to 1.9 N/m with the mesh and the thickness.", "The cut breaks 21.1 Pt–In (2.86 Å), 15.8 Pt–Pt (3.31 Å), 15.8 Zr–In (3.31 Å) and 10.6 Pt–Zr (2.86 Å) bonds per nm², for the two new faces together.", "The slab's two sides differ, so its energy and stress are their means, and any pair of numbers is in the order of the terminations.", "The slab is bare and stoichiometric. A learned potential (PET-OMat) chose its cut and starting positions, from which r²SCAN relaxed it, with its middle held. A reconstruction may have been missed, and no other thickness was tried.", "The values leave out spin–orbit coupling."], "structure": {"cell": {"a": 6.614}, "sites": [["Pt", "8c", 0.25, 0.25, 0.25], ["Zr", "4a", 0, 0, 0], ["In", "4b", 0.5, 0.5, 0.5]], "relaxed_in": "r²SCAN", "starting_structure": "a calculated one from the Materials Project", "slab": {"atoms": 16, "thickness_A": 15.3, "surface_cell": {"a": 4.68, "b": 4.68, "gamma": 120.0}}}, "values": {"mean_surface_energy_J_per_m2": 1.41, "work_function_eV": [4.11, 4.59], "mean_tensile_surface_stress_averaged_over_directions_N_per_m": 1.4, "outer_atoms_move_out_from_slab_middle_A": [{"In": -0.09}, {"Pt": -0.37}]}, "ground_state": {"method": "r²SCAN", "program": "dft", "energy_above_hull_meV_per_atom": 58, "magnetic_order": "none"}, "notes_on_the_results": {"notes": ["Another cut of this face gives 1.3 J/m²."]}, "run_times": {"this_property": ["The learned potential PET-OMat, first guess at the structure, which DFT may not use (4 atoms): 13 s on 4 vCPUs (AMD EPYC).", "The learned potential PET-OMat, screening and relaxations of candidate slabs, 3 runs (at most 112 atoms): from 28 s (1 face) to 78 s (8 faces) on 16 vCPUs, summing to 2.6 min.", "r²SCAN relaxation in a fixed cell, 4 runs (cell with vacuum, 5 steps): from 19 s (16 atoms, 64 k-points) to 42 s (32 atoms, 40 k-points) on 16 vCPUs (AMD EPYC), summing to 2.1 min.", "r²SCAN single point, 5 runs: from 16 s (16 atoms, 144 k-points, cell with vacuum) to 51 s (32 atoms, 84 k-points, cell with vacuum) on 16 vCPUs (AMD EPYC), summing to 2.9 min.", "r²SCAN single point, 3 runs (4 atoms): from 34 s (2,448 k-points) to 71 s (3,024 k-points) on 4 vCPUs (AMD EPYC), summing to 2.4 min.", "Together these used 2.2 vCPU-hours.", "These runs were for 4 cuts of its faces together."]}}